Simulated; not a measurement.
{"series": "dissociative adsorption, as the site's atoms change (reaction: AsH₃(g) → AsH₂* + H*; crystal: Si; face: (001)-2×1 with rebonded SB steps; cover of the other sites: H; site: two neighbouring rebonded atoms at a step's foot)", "what_changes": "the site's atoms", "about": "These values are gathered from the members' own records, and the series may have further members that aren't given here. A pair of members is compared in the methods that have both. The methods disagree on it if two put it in opposite orders, each by more than any stated margin, and it's otherwise too close to tell if one is within that margin. Signs are counted likewise. A percentage is null where the mean size is within the margin. Agreement between methods doesn't show that they're right.", "quantities": [{"quantity": "the barrier from the lowest earlier minimum on the surface to the saddle, in eV", "methods_and_checks": ["Plane-wave PAW DFT on slabs in the DFT code, with no zero-point terms. A learned potential proposed the structures, r²SCAN+rVV10 converged them, and any other method is a single point on those. This sort of step missed our check against measurements. Against 3 measured activation energies of hydrides' and HCl's sticking on Si(001) and Ge(001), with zero-point terms added and the lowest of our mechanisms for each, r²SCAN+rVV10 was off by 0.33 eV on average (98% of their mean size), and too low in each. On the same structures the error was 0.26 eV (77%) in HSE06-D3(BJ), 0.21 eV (62%) in rev-vdW-DF2, 0.19 eV (57%) in RPBE. An apparent activation energy of sticking is only a rough measure of the saddle's energy from the gas. RPBE has no dispersion term, so can put a state that dispersion binds, as it does a large adsorbed molecule, far too high. The methods' agreement is therefore also counted without it."], "members": [{"member": "at two neighbouring rebonded atoms at a step's foot (bare Ge and bare Ge)", "r²SCAN+rVV10": 0.1, "HSE06-D3(BJ)": 0.13, "rev-vdW-DF2": 0.15, "RPBE": 0.19}, {"member": "at two neighbouring rebonded atoms at a step's foot (bare Si and bare Ge)", "note": "Its reaction energy is for the product in which AsH₂ goes to the Ge atom and H to the Si atom, and its other values are for a path on which AsH₂ goes to the Si atom and H to the Ge atom.", "r²SCAN+rVV10": 0.05, "HSE06-D3(BJ)": 0.07, "rev-vdW-DF2": 0.08, "RPBE": 0.11}, {"member": "at two neighbouring rebonded atoms at a step's foot (bare Si and bare Si)", "note": "A path with no barrier was found."}], "agreement": {"margin": 0.03, "all methods but RPBE": {"on_each_member's_sign": {"agree": 2, "disagree": 0}, "on_each_pair's_order": {"agree": 1, "disagree": 0}}, "all methods": {"on_each_member's_sign": {"agree": 2, "disagree": 0}, "on_each_pair's_order": {"agree": 1, "disagree": 0}}, "HSE06-D3(BJ) against r²SCAN+rVV10": {"on_each_member's_sign": {"agree": 2, "disagree": 0}, "on_each_pair's_order": {"agree": 1, "disagree": 0}, "mean_difference": 0.025, "mean_absolute_difference_as_percent_of_the_mean_size": 33.3, "mean_absolute_difference_in_changes_between_members_as_percent_of_their_mean_size": 20.0}, "rev-vdW-DF2 against r²SCAN+rVV10": {"on_each_member's_sign": {"agree": 2, "disagree": 0}, "on_each_pair's_order": {"agree": 1, "disagree": 0}, "mean_difference": 0.04, "mean_absolute_difference_as_percent_of_the_mean_size": 53.3, "mean_absolute_difference_in_changes_between_members_as_percent_of_their_mean_size": 40.0}, "RPBE against r²SCAN+rVV10": {"on_each_member's_sign": {"agree": 2, "disagree": 0}, "on_each_pair's_order": {"agree": 1, "disagree": 0}, "mean_difference": 0.075, "mean_absolute_difference_as_percent_of_the_mean_size": 100.0, "mean_absolute_difference_in_changes_between_members_as_percent_of_their_mean_size": 60.0}}}, {"quantity": "the largest rise on the whole way from the reactants to the products, any desorption included, in eV", "methods_and_checks": ["Plane-wave PAW DFT on slabs in the DFT code, with no zero-point terms. A learned potential proposed the structures, r²SCAN+rVV10 converged them, and any other method is a single point on those. This sort of step missed our check against measurements. Against 3 measured activation energies of hydrides' and HCl's sticking on Si(001) and Ge(001), with zero-point terms added and the lowest of our mechanisms for each, r²SCAN+rVV10 was off by 0.33 eV on average (98% of their mean size), and too low in each. On the same structures the error was 0.26 eV (77%) in HSE06-D3(BJ), 0.21 eV (62%) in rev-vdW-DF2, 0.19 eV (57%) in RPBE. An apparent activation energy of sticking is only a rough measure of the saddle's energy from the gas. RPBE has no dispersion term, so can put a state that dispersion binds, as it does a large adsorbed molecule, far too high. The methods' agreement is therefore also counted without it."], "members": [{"member": "at two neighbouring rebonded atoms at a step's foot (bare Ge and bare Ge)", "r²SCAN+rVV10": 0.1, "HSE06-D3(BJ)": 0.13, "rev-vdW-DF2": 0.15, "RPBE": 0.19}, {"member": "at two neighbouring rebonded atoms at a step's foot (bare Si and bare Ge)", "note": "Its reaction energy is for the product in which AsH₂ goes to the Ge atom and H to the Si atom, and its other values are for a path on which AsH₂ goes to the Si atom and H to the Ge atom.", "r²SCAN+rVV10": 0.05, "HSE06-D3(BJ)": 0.07, "rev-vdW-DF2": 0.08, "RPBE": 0.11}, {"member": "at two neighbouring rebonded atoms at a step's foot (bare Si and bare Si)", "note": "A path with no barrier was found. The rise from the adsorbed complex is unknown."}], "agreement": {"margin": 0.03, "all methods but RPBE": {"on_each_member's_sign": {"agree": 2, "disagree": 0}, "on_each_pair's_order": {"agree": 1, "disagree": 0}}, "all methods": {"on_each_member's_sign": {"agree": 2, "disagree": 0}, "on_each_pair's_order": {"agree": 1, "disagree": 0}}, "HSE06-D3(BJ) against r²SCAN+rVV10": {"on_each_member's_sign": {"agree": 2, "disagree": 0}, "on_each_pair's_order": {"agree": 1, "disagree": 0}, "mean_difference": 0.025, "mean_absolute_difference_as_percent_of_the_mean_size": 33.3, "mean_absolute_difference_in_changes_between_members_as_percent_of_their_mean_size": 20.0}, "rev-vdW-DF2 against r²SCAN+rVV10": {"on_each_member's_sign": {"agree": 2, "disagree": 0}, "on_each_pair's_order": {"agree": 1, "disagree": 0}, "mean_difference": 0.04, "mean_absolute_difference_as_percent_of_the_mean_size": 53.3, "mean_absolute_difference_in_changes_between_members_as_percent_of_their_mean_size": 40.0}, "RPBE against r²SCAN+rVV10": {"on_each_member's_sign": {"agree": 2, "disagree": 0}, "on_each_pair's_order": {"agree": 1, "disagree": 0}, "mean_difference": 0.075, "mean_absolute_difference_as_percent_of_the_mean_size": 100.0, "mean_absolute_difference_in_changes_between_members_as_percent_of_their_mean_size": 60.0}}}, {"quantity": "the saddle's energy from the gas, in eV", "methods_and_checks": ["Plane-wave PAW DFT on slabs in the DFT code, with no zero-point terms. A learned potential proposed the structures, r²SCAN+rVV10 converged them, and any other method is a single point on those. This sort of step missed our check against measurements. Against 3 measured activation energies of hydrides' and HCl's sticking on Si(001) and Ge(001), with zero-point terms added and the lowest of our mechanisms for each, r²SCAN+rVV10 was off by 0.33 eV on average (98% of their mean size), and too low in each. On the same structures the error was 0.26 eV (77%) in HSE06-D3(BJ), 0.21 eV (62%) in rev-vdW-DF2, 0.19 eV (57%) in RPBE. An apparent activation energy of sticking is only a rough measure of the saddle's energy from the gas. RPBE has no dispersion term, so can put a state that dispersion binds, as it does a large adsorbed molecule, far too high. The methods' agreement is therefore also counted without it."], "members": [{"member": "at two neighbouring rebonded atoms at a step's foot (bare Ge and bare Ge)", "r²SCAN+rVV10": -0.62, "HSE06-D3(BJ)": -0.81, "rev-vdW-DF2": -0.63, "RPBE": -0.2}, {"member": "at two neighbouring rebonded atoms at a step's foot (bare Si and bare Ge)", "note": "Its reaction energy is for the product in which AsH₂ goes to the Ge atom and H to the Si atom, and its other values are for a path on which AsH₂ goes to the Si atom and H to the Ge atom.", "r²SCAN+rVV10": -0.82, "HSE06-D3(BJ)": -1.01, "rev-vdW-DF2": -0.87, "RPBE": -0.44}, {"member": "at two neighbouring rebonded atoms at a step's foot (bare Si and bare Si)", "note": "A path with no barrier was found."}], "agreement": {"margin": 0.03, "all methods but RPBE": {"on_each_member's_sign": {"agree": 2, "disagree": 0}, "on_each_pair's_order": {"agree": 1, "disagree": 0}}, "all methods": {"on_each_member's_sign": {"agree": 2, "disagree": 0}, "on_each_pair's_order": {"agree": 1, "disagree": 0}}, "HSE06-D3(BJ) against r²SCAN+rVV10": {"on_each_member's_sign": {"agree": 2, "disagree": 0}, "on_each_pair's_order": {"agree": 1, "disagree": 0}, "mean_difference": -0.19, "mean_absolute_difference_as_percent_of_the_mean_size": 26.4, "mean_absolute_difference_in_changes_between_members_as_percent_of_their_mean_size": 0.0}, "rev-vdW-DF2 against r²SCAN+rVV10": {"on_each_member's_sign": {"agree": 2, "disagree": 0}, "on_each_pair's_order": {"agree": 1, "disagree": 0}, "mean_difference": -0.03, "mean_absolute_difference_as_percent_of_the_mean_size": 4.2, "mean_absolute_difference_in_changes_between_members_as_percent_of_their_mean_size": 20.0}, "RPBE against r²SCAN+rVV10": {"on_each_member's_sign": {"agree": 2, "disagree": 0}, "on_each_pair's_order": {"agree": 1, "disagree": 0}, "mean_difference": 0.4, "mean_absolute_difference_as_percent_of_the_mean_size": 55.6, "mean_absolute_difference_in_changes_between_members_as_percent_of_their_mean_size": 20.0}}}, {"quantity": "the adsorption energy, in eV", "methods_and_checks": ["Plane-wave PAW DFT on slabs in the DFT code, with no zero-point terms. A learned potential proposed the structures, r²SCAN+rVV10 converged them, and any other method is a single point on those. This sort of step missed our check against measurements. Against 3 measured activation energies of hydrides' and HCl's sticking on Si(001) and Ge(001), with zero-point terms added and the lowest of our mechanisms for each, r²SCAN+rVV10 was off by 0.33 eV on average (98% of their mean size), and too low in each. On the same structures the error was 0.26 eV (77%) in HSE06-D3(BJ), 0.21 eV (62%) in rev-vdW-DF2, 0.19 eV (57%) in RPBE. An apparent activation energy of sticking is only a rough measure of the saddle's energy from the gas. RPBE has no dispersion term, so can put a state that dispersion binds, as it does a large adsorbed molecule, far too high. The methods' agreement is therefore also counted without it."], "members": [{"member": "at two neighbouring rebonded atoms at a step's foot (bare Ge and bare Ge)", "r²SCAN+rVV10": -0.72, "HSE06-D3(BJ)": -0.93, "rev-vdW-DF2": -0.78, "RPBE": -0.38}, {"member": "at two neighbouring rebonded atoms at a step's foot (bare Si and bare Ge)", "note": "Its reaction energy is for the product in which AsH₂ goes to the Ge atom and H to the Si atom, and its other values are for a path on which AsH₂ goes to the Si atom and H to the Ge atom.", "r²SCAN+rVV10": -0.87, "HSE06-D3(BJ)": -1.08, "rev-vdW-DF2": -0.95, "RPBE": -0.55}, {"member": "at two neighbouring rebonded atoms at a step's foot (bare Si and bare Si)", "r²SCAN+rVV10": -0.66, "HSE06-D3(BJ)": -0.88, "rev-vdW-DF2": -0.77, "RPBE": -0.36}], "agreement": {"margin": 0.03, "all methods but RPBE": {"on_each_member's_sign": {"agree": 3, "disagree": 0}, "on_each_pair's_order": {"agree": 2, "disagree": 0, "too_close_to_tell": 1}}, "all methods": {"on_each_member's_sign": {"agree": 3, "disagree": 0}, "on_each_pair's_order": {"agree": 2, "disagree": 0, "too_close_to_tell": 1}}, "HSE06-D3(BJ) against r²SCAN+rVV10": {"on_each_member's_sign": {"agree": 3, "disagree": 0}, "on_each_pair's_order": {"agree": 3, "disagree": 0}, "mean_difference": -0.213, "mean_absolute_difference_as_percent_of_the_mean_size": 28.4, "mean_absolute_difference_in_changes_between_members_as_percent_of_their_mean_size": 4.8}, "rev-vdW-DF2 against r²SCAN+rVV10": {"on_each_member's_sign": {"agree": 3, "disagree": 0}, "on_each_pair's_order": {"agree": 2, "disagree": 0, "too_close_to_tell": 1}, "mean_difference": -0.0833, "mean_absolute_difference_as_percent_of_the_mean_size": 11.1, "mean_absolute_difference_in_changes_between_members_as_percent_of_their_mean_size": 23.8}, "RPBE against r²SCAN+rVV10": {"on_each_member's_sign": {"agree": 3, "disagree": 0}, "on_each_pair's_order": {"agree": 2, "disagree": 0, "too_close_to_tell": 1}, "mean_difference": 0.32, "mean_absolute_difference_as_percent_of_the_mean_size": 42.7, "mean_absolute_difference_in_changes_between_members_as_percent_of_their_mean_size": 19.0}}}, {"quantity": "the reaction energy, in eV", "methods_and_checks": ["Plane-wave PAW DFT on slabs in the DFT code, with no zero-point terms. A learned potential proposed the structures, r²SCAN+rVV10 converged them, and any other method is a single point on those. This sort of step missed our check against measurements. Against 3 measured activation energies of hydrides' and HCl's sticking on Si(001) and Ge(001), with zero-point terms added and the lowest of our mechanisms for each, r²SCAN+rVV10 was off by 0.33 eV on average (98% of their mean size), and too low in each. On the same structures the error was 0.26 eV (77%) in HSE06-D3(BJ), 0.21 eV (62%) in rev-vdW-DF2, 0.19 eV (57%) in RPBE. An apparent activation energy of sticking is only a rough measure of the saddle's energy from the gas. RPBE has no dispersion term, so can put a state that dispersion binds, as it does a large adsorbed molecule, far too high. The methods' agreement is therefore also counted without it."], "members": [{"member": "at two neighbouring rebonded atoms at a step's foot (bare Ge and bare Ge)", "r²SCAN+rVV10": -2.18, "HSE06-D3(BJ)": -2.33, "rev-vdW-DF2": -2.05, "RPBE": -1.66}, {"member": "at two neighbouring rebonded atoms at a step's foot (bare Si and bare Ge)", "note": "Its reaction energy is for the product in which AsH₂ goes to the Ge atom and H to the Si atom, and its other values are for a path on which AsH₂ goes to the Si atom and H to the Ge atom.", "r²SCAN+rVV10": -2.5, "HSE06-D3(BJ)": -2.63, "rev-vdW-DF2": -2.42, "RPBE": -2.03}, {"member": "at two neighbouring rebonded atoms at a step's foot (bare Si and bare Si)", "r²SCAN+rVV10": -2.72, "HSE06-D3(BJ)": -2.85, "rev-vdW-DF2": -2.69, "RPBE": -2.29}], "agreement": {"margin": 0.03, "all methods but RPBE": {"on_each_member's_sign": {"agree": 3, "disagree": 0}, "on_each_pair's_order": {"agree": 3, "disagree": 0}}, "all methods": {"on_each_member's_sign": {"agree": 3, "disagree": 0}, "on_each_pair's_order": {"agree": 3, "disagree": 0}}, "HSE06-D3(BJ) against r²SCAN+rVV10": {"on_each_member's_sign": {"agree": 3, "disagree": 0}, "on_each_pair's_order": {"agree": 3, "disagree": 0}, "mean_difference": -0.137, "mean_absolute_difference_as_percent_of_the_mean_size": 5.5, "mean_absolute_difference_in_changes_between_members_as_percent_of_their_mean_size": 3.7}, "rev-vdW-DF2 against r²SCAN+rVV10": {"on_each_member's_sign": {"agree": 3, "disagree": 0}, "on_each_pair's_order": {"agree": 3, "disagree": 0}, "mean_difference": 0.08, "mean_absolute_difference_as_percent_of_the_mean_size": 3.2, "mean_absolute_difference_in_changes_between_members_as_percent_of_their_mean_size": 18.5}, "RPBE against r²SCAN+rVV10": {"on_each_member's_sign": {"agree": 3, "disagree": 0}, "on_each_pair's_order": {"agree": 3, "disagree": 0}, "mean_difference": 0.473, "mean_absolute_difference_as_percent_of_the_mean_size": 19.2, "mean_absolute_difference_in_changes_between_members_as_percent_of_their_mean_size": 16.7}}}]}